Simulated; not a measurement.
{"formula": "La3NiWO6S3", "space_group": "P6_3/m", "property": "electric field gradients and quadrupole couplings", "method": {"name": "r²SCAN", "program": "our DFT code", "known_error": "These runs use our DFT code's usual PAW data, as the ground state did."}, "notes": ["The gradients are for atoms at rest. Vzz is the tensor's principal value of largest size. A coupling is the size of eQVzz/h, for the isotope's tabulated quadrupole moment Q (Stone, IAEA, INDC(NDS)-0833, 2021).", "Spin–orbit coupling is left out, which can move the gradients at and beside W. In our tests it moved some heavy elements' by next to nothing, and Bi's in Bi₂Se₃ by over half.", "We haven't compared a gradient at W with measurement, so the known error doesn't cover it.", "The gradients are those of the magnetic state, whose order, uneven filling of the orbitals or slight distortion can give a site a gradient or an asymmetry that the structure's symmetry forbids. Where it makes a site's atoms differ, the largest is given. An NQR line leaves out the hyperfine field of that order, which would split it.", "The remaining notes are on the crystal's structure and ground state.", "Without a U, r²SCAN can turn an insulating oxide or halide with moments into a metal.", "r²SCAN can give a metal moments that are too large, or that the real one lacks, and can choose the wrong order."], "caution": "Some of these results are doubtful; see the notes after them.", "structure": {"cell": {"a": 9.415, "c": 5.526}, "sites": [["La", "6h", 0.4056, 0.0896, 0.25], ["Ni", "2b", 0, 0, 0], ["W", "2c", "1/3", "2/3", 0.25], ["O", "12i", 0.1627, 0.5273, 0.0257], ["S", "6h", 0.0451, 0.8265, 0.25]], "relaxed_in": "r²SCAN", "starting_structure": "a calculated one from the Alexandria database"}, "values": {"sites": {"La": {"Vzz_1e21_V_per_m2": 6.08, "asymmetry": 0.93, "Vzz_axis": "along c", "isotope": "139La", "quadrupole_coupling_size_MHz": 30.3, "highest_NQR_line_MHz": 5.89}, "Ni": {"Vzz_1e21_V_per_m2": 0.94, "asymmetry": 0.0, "isotope": "61Ni", "quadrupole_coupling_size_MHz": 3.67, "highest_NQR_line_MHz": 1.83}, "W": {"Vzz_1e21_V_per_m2": -47.2, "asymmetry": 0.0}, "O": {"Vzz_1e21_V_per_m2": 3.63, "asymmetry": 0.96, "isotope": "17O", "quadrupole_coupling_size_MHz": 2.24, "highest_NQR_line_MHz": 0.597}, "S": {"Vzz_1e21_V_per_m2": 10.6, "asymmetry": 0.95, "isotope": "33S", "quadrupole_coupling_size_MHz": 17.9, "highest_NQR_line_MHz": 10.2}}}, "ground_state": {"method": "r²SCAN", "program": "our DFT code", "energy_above_hull_meV_per_atom": 0, "magnetic_order": "ferromagnetic", "kind_of_order_is_decided_in_this_method": false}, "notes_on_the_results": {"notes": ["The gradient at Ni is less sure than the known error says. In our repeats of gradients over 0.3 × 10²¹ V/m² that passed our other checks, our DFT code's and VASP's sizes differed by over a quarter at 17 of 48 sites of Ni, against 4% of the sites of most other elements.", "At Ni, W, O and S, a coarser mesh of k-points may change the gradient by up to a quarter, or by 0.04 × 10²¹ V/m² where it is small.", "Where the asymmetry is near 1, Vzz's sign and axis say little.", "The remaining notes are on the crystal's structure and ground state.", "The magnetic order is undecided, since the lowest states are too close to rank with confidence."]}, "run_times": {"this_property": ["Our DFT code, r²SCAN single point with electric field gradients (28 atoms, 360 k-points, spin-polarised): 2.8 min on 16 vCPUs (Intel Xeon).", "Our DFT code, r²SCAN single point with electric field gradients on a coarser k-mesh as a check (28 atoms, 200 k-points, spin-polarised): 1.8 min on 4 vCPUs (Intel Xeon).", "Together these used 51 vCPU-minutes."]}}